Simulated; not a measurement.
{"formula": "Sr3AlP3", "space_group": "Cmce", "property": "point defect", "of": {"defect": "La on Sr's site", "site": ["Sr", "16g", 0.1772, 0.1848, 0.8684]}, "method": {"name": "HSE06 supercell at one k-point, with the atoms held where r²SCAN+rVV10 left them after a search in PBEsol, and corrected for its size", "program": "VASP 6.6.1, with our DFT code for the band gap and the permittivities, and pydefect 0.10.1 for the correction"}, "notes": ["Charges from +1 to −3 were calculated, in a supercell of 56 atoms whose images lie 9.9 Å apart. There, at one mean-value k-point, away from Γ, VASP relaxed 19 defect structures with PBEsol, and then, with r²SCAN+rVV10, the best at each charge that the defect held. A relaxation stops, often at its first step in the second functional, once it is predicted to gain under 4 meV more in the first or 8 meV in the second, and that gain is counted. One that runs out of steps may have up to 50 meV left. The size correction (after Kumagai and Oba) uses a static permittivity of 14.5 to 16.3 by axis. Of two sites it is on the one that is lowest at a charge of +1, by 0.04 eV in PBEsol. Its other charges were started only there, and on another site its levels may differ.", "Where La has a partly filled d or f shell, its levels are less sure, since its structures and spins come from semilocal functionals, and a hybrid too can misplace such a shell.", "Only the nearest neighbours are listed, so longer bonds may be left out.", "The remaining notes are on the crystal's structure and ground state.", "The gap in r²SCAN+rVV10 is typically 20 to 30% too narrow, by our tests."], "caution": "Some of these results are doubtful; see the notes after them.", "structure": {"cell": {"a": 18.642, "b": 6.435, "c": 12.372}, "sites": [["Sr", "8f", 0, 0.1688, 0.1529], ["Sr", "16g", 0.1772, 0.1848, 0.8684], ["Al", "8d", 0.4159, 0, 0], ["P", "8f", 0, 0.2075, 0.4003], ["P", "16g", 0.1576, 0.2004, 0.6189]], "relaxed_in": "r²SCAN+rVV10", "starting_structure": "a calculated one from the Alexandria database"}, "values": {"host_band_gap_eV": 1.79, "stable_charges": null, "transition_levels": [{"charges": "+1/0", "above_valence_band_eV": null, "below_conduction_band_eV": null}]}, "ground_state": {"method": "r²SCAN+rVV10", "program": "our DFT code", "energy_above_hull_meV_per_atom": 0, "magnetic_order": "none"}, "notes_on_the_results": {"notes": ["VASP then ran HSE06 on three of the defect's structures and on the perfect cell, with the atoms held. Those are the states that were stable in r²SCAN or might become so, with any other spin that lay lowest in PBEsol but that neither of the two could hold, and the hybrid hasn't tested any other charge. The valence-band top is the perfect cell's highest level, moved by r²SCAN's step from its k-point to the true top, and the gap of 1.8 eV is HSE06's by our DFT code.", "The study in r²SCAN has these doubts. At a charge of 0 the electron settles on La, whose empty 4f levels r²SCAN puts too low, so that charge's energy and levels aren't settled. The hybrid ran only on its structures, so a level beside a charge of 0 isn't settled here either.", "As the Fermi level rises through the gap, the defect's charge seems to go from +1 to 0. (+1/0) isn't settled, and came out 1.73 eV above the valence-band top and 0.06 eV below the conduction-band bottom. No negative state was found to be stable in the gap (though the crossing (0/−1) lies only 0.36 eV inside the conduction band).", "Counting from the valence-band top, the study from r²SCAN+rVV10's energies, in the same gap, has (+1/0) at 1.71 eV. Not all of that study's levels are settled.", "At a charge of +1, it has 6 P at 2.98 to 3.42 Å and 1 Al at 3.13 Å, where Sr had 6 P at 3.09 to 3.40 Å and 1 Al at 3.13 Å. At a charge of 0, with one unpaired electron and 47% of the atoms' spin on one La, it has 6 P at 3.04 to 3.39 Å and 1 Al at 3.09 Å, where Sr had 6 P at 3.09 to 3.40 Å and 1 Al at 3.13 Å.", "The remaining notes are on the crystal's structure and ground state.", "Learned potentials relaxed some other structures of this formula and put them higher, and DFT didn't calculate them, so one may still be lower."], "on_the_method": {"known_error": "Twenty donors' levels were 0.13 eV from measured ones on average, but the eight deeper than 0.1 eV were 0.3 off and the worst 1.2."}}, "run_times": {"this_property": ["Our DFT code, r²SCAN single point (28 atoms, 12 k-points): 15 s on 4 vCPUs (AMD EPYC).", "Our DFT code, r²SCAN single point (28 atoms, 48 k-points): 19 s on 16 vCPUs (AMD EPYC).", "Our DFT code, r²SCAN single point with band energies (28 atoms, 12 k-points, bands at 31 k-points): 17 s on 16 vCPUs (AMD EPYC).", "Our DFT code, r²SCAN single point with band energies (28 atoms, 12 k-points, bands at 4 k-points): 19 s on 4 vCPUs (AMD EPYC).", "Our DFT code, HSE06 single point (28 atoms, 12 k-points): 90 s on 32 vCPUs (AMD EPYC).", "Our DFT code, r²SCAN single point with band energies (28 atoms, 45 k-points, bands at 4 k-points): 10 s on 16 vCPUs (AMD EPYC).", "Our DFT code, r²SCAN DFPT Γ-point phonons, permittivity and Born charges with their ground state (28 atoms, 45 k-points, further k-points of its own for the field's response): 3.6 min on 16 vCPUs (AMD EPYC).", "pydefect, finite-size charge corrections, 25 runs: 2 to 4 s each on 4 vCPUs, summing to 72 s.", "Its runs, timed or not, include those on the perfect crystal, and the semilocal search for the defect's structures."]}}